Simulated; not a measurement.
{"formula": "Hf2ZrTaN4", "space_group": "P2/m", "property": "optical response and colour of a metal", "method": {"name": "r²SCAN", "program": "dft", "known_error": "In our tests on 21 metals, its reflectance near 633 nm missed the measured one by 4 percentage points in the median, but by 19 to 28 in copper, TiN and AuAl₂, and in an earlier test by 38 in VN."}, "notes": ["The spectrum is that of independent particles, without local fields or spin–orbit coupling. The free electrons' damping isn't calculated, but taken as 0.1 eV. The transitions between bands are smeared by 0.1 eV, and their lifetimes, which would smooth peaks and dips, are left out.", "A reflectance is a flat surface's at normal incidence, and the colour is that of its mirror reflection in daylight. They and ε are means over polarisations. The film is free-standing and has that mean ε, and the sunlight is AM1.5G. The sphere is far smaller than the wavelength, and a value for a range is a mean over photon energy.", "The lowest plasmon is taken as the first energy at which ε₁ rises through zero with an ε₂ under 2, or under 5 if that zero is sharp. The strongest peak of energy loss can lie far higher."], "structure": {"cell": {"a": 5.507, "b": 3.182, "c": 5.536, "beta": 109.42}, "sites": [["Hf", "1a", 0, 0, 0], ["Hf", "1e", 0.5, 0.5, 0], ["Zr", "1f", 0, 0.5, 0.5], ["Ta", "1g", 0.5, 0, 0.5], ["N", "2m", 0.2563, 0, 0.7581], ["N", "2n", 0.2528, 0.5, 0.2459]], "relaxed_in": "r²SCAN", "starting_structure": "a calculated one from the Alexandria database"}, "values": {"unscreened_plasma_energy_of_free_electrons_eV": 7.82, "least_unscreened_plasma_energy_over_polarisations_eV": 6.78, "polarisation_of_plasmon_and_onset": "in the direction in which the crystal conducts best", "lowest_plasmon_eV": 3.78, "interband_onset_eV": null, "width_of_clear_window_above_plasmon_eV": 0.0, "reflectance_percent": {"450 nm": 79, "550 nm": 87, "633 nm": 89, "650 nm": 90}, "permittivity_at_633_nm": {"ε1": -20, "ε2": 5.6}, "interband_ε2": {"0.5 eV": 68, "0.75 eV": 51, "1 eV": 41, "1.25 eV": 17, "1.5 eV": 9.8, "2 eV": 4.6, "3 eV": 2.1, "5 eV": 2.5}, "plasmonic_quality_−ε1/ε2_at_633_nm": 3.5, "colour_CIELAB": {"L*": 95, "a*": -1, "b*": 5, "C*": 5}, "sunlight_absorbed_by_an_opaque_piece_percent": 13, "daylight_through_a_10_nm_film_percent": 43, "width_of_hyperbolic_range_eV": 0.0, "absorption_of_a_small_sphere_in_water_um2_per_um3": {"400 to 700 nm": 33, "700 to 1350 nm": 1.1}, "mean_interband_ε2_from_800_to_2500_nm": 35}, "ground_state": {"method": "r²SCAN", "program": "dft", "energy_above_hull_meV_per_atom": 128, "magnetic_order": "none"}, "notes_on_the_results": {"notes": ["The free electrons' plasma energy is 7.82 eV (8.6 along b, 8.0 at 7° from a and 6.8 nearly perpendicular to the ab plane). The plasmon is given for light polarised in the direction in which the crystal conducts best. With the transitions between bands, the lowest plasmon lies at 3.78 eV, where that polarisation's ε₁ rises through zero and ε₂, with the free electrons' part, is 1.6.", "For light polarised in the direction in which the crystal conducts best, the ε₂ of the transitions between bands is already over 1 at 0.3 eV, the lowest energy that is looked at, so no onset is given. It is over 1 at the plasmon, so no clear window, in which it would stay under 1, opens there.", "At 633 nm, depending on the polarisation, the reflectance runs from 86 to 91%, a contrast of 5 points.", "Between 0.5 and 5 eV, a small sphere of it in water absorbs with its most prominent peak at 3.18 eV, where its cross-section for each volume is 160 μm² per μm³ and ε is −3.4 + 1.9i for the polarisation that absorbs most. The sphere's plasmon needs ε₁ near −3.5 and a small ε₂.", "From 3.79 eV to 3.88 eV, ε₁ is negative for one polarisation and positive for another. But to count as hyperbolic it has to be larger in size than ε₂ in both, and no such range is 0.05 eV wide. Within that stretch it comes nearest at 3.83 eV, where ε is −0.28 + 1.8i at 3° from c and 0.23 + 1.6i along b."]}, "run_times": {"this_property": ["r²SCAN single point with independent-particle optics (8 atoms, 686 k-points, 101 bands, k·p interpolation between the k-points): 3.6 min on 4 vCPUs (Intel Xeon)."]}}